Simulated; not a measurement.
{"formula": "Cd0.893Mg0.107SiAs2", "space_group": "I-42d", "property": "random alloy", "of": {"alloy": "Cd1-xMgxSiAs2", "x": 0.107}, "method": {"name": "r²SCAN on a special quasirandom cell of 112 atoms, at 0 K and without the entropy of mixing; the gap is HSE06's without spin–orbit coupling, self-consistent on one k-point, plus what a dense mesh adds in the end members, and with degenerate band edges averaged", "program": "The DFT code, and icet 4.0 for the arrangement", "known_error": "In our tests on 14 alloys of tetrahedral semiconductors, the gap (with spin–orbit coupling, where that was calculated) was on average 0.2 eV narrower than the measured one (mostly at low temperature); and six alloys' interaction parameters lay on average 0.03 eV from those fitted to phase diagrams, usually above."}, "notes": ["The gap with spin–orbit coupling is HSE06's, less the 0.04 eV that the coupling takes from the end members' gaps in r²SCAN, in proportion.", "In our tests two codes' mixing energies differed by up to 1.3 meV per atom, which here would be 0.05 eV in the interaction parameter.", "The cell holds only 3 Mg atoms, so it is a rough stand-in for a random alloy, above all for the bowing.", "The distances are means over each shared site's 4 nearest atoms.", "The formation energy is relative to hcp Cd, hcp Mg, diamond Si and black As (not its usual form)."], "values": {"band_gap_eV": 1.53, "band_gap_with_spin_orbit_eV": 1.49, "gap_type": "direct", "valence_top_at": "Γ", "conduction_bottom_at": "Γ", "bowing_at_this_x_eV": 0.12, "end_members_gaps_in_this_structure_eV": {"CdSiAs2": 1.43, "MgSiAs2": 1.81}, "mixing_energy_meV_per_atom": -0.2, "interaction_parameter_eV_per_shared_site": -0.01, "formation_energy_eV_per_atom": -0.227, "density_g_per_cm3": 4.88, "volume_Å3_per_atom": 23.88, "volume_above_vegards_law_percent": 0.0, "mean_nearest_neighbour_distances_Å": {"Cd–As": 2.65, "Mg–As": 2.61}}, "structure": {"cell": {"a": 5.917, "c": 10.917}, "sites": [[{"Cd": 0.893, "Mg": 0.107}, "4a", 0, 0, 0], ["Si", "4b", 0, 0, 0.5], ["As", "8d", 0.2901, 0.25, 0.125]], "relaxed_in": "r²SCAN", "starting_structure": "one between the relaxed CdSiAs2 and MgSiAs2, both begun in the structure of CdSiAs2, which is a calculated one from the Materials Project"}, "ground_state": {"method": "r²SCAN", "program": "dft", "energy_above_hull_meV_per_atom": 0}, "notes_on_the_results": {"notes": ["Two conduction states at Γ cross in this series. One is zinc blende's s-like state, which is the lower of the two in CdSiAs2. The cations' order folds the other to Γ from zinc blende's zone boundary, and it's the lower in MgSiAs2, whose least gap needn't be at Γ. This cell's edge is the s-like one, by an unfolding of its semilocal levels onto zinc blende, with the shift that HSE06 gives them in the end members. The bowing is taken between the end members' HSE06 gaps to that same state, which are 1.43 eV in CdSiAs2 and 2.46 in MgSiAs2.", "The structure is the supercell's average, in CdSiAs2's symmetry, and the atoms lie up to 0.06 Å from its sites. A learned potential took the relaxation's first steps, and DFT finished it."]}, "run_times": {"this_property": ["r²SCAN single point, 2 runs (8 atoms): 17 s (200 k-points) and 18 s (75 k-points, spin-polarised) on 4 vCPUs (Intel Xeon).", "r²SCAN relaxation (8 atoms, 75 k-points, 5 steps): 21 s on 4 vCPUs (Intel Xeon).", "r²SCAN single point with band energies, 2 runs (8 atoms, 75 k-points): 10 s (bands at 14 k-points) and 20 s (bands at 49 k-points) on 4 vCPUs (Intel Xeon).", "The learned potential PET-MAD, first guess at the structure, which DFT may not use (8 atoms): 10 s on 4 vCPUs (AMD EPYC).", "r²SCAN single point, 4 runs (8 atoms): from 8 s (75 k-points, spin-polarised) to 25 s (200 k-points) on 4 vCPUs, summing to 69 s.", "r²SCAN relaxation (8 atoms, 75 k-points, 5 steps): 9 s on 4 vCPUs (Intel Xeon).", "r²SCAN relaxation (112 atoms, 2×2×2 k-mesh, 4 steps): 4.8 min on 16 vCPUs (Intel Xeon).", "r²SCAN single point with band energies, 4 runs (8 atoms): from 6 s (14 k-points, bands at 5 k-points) to 24 s (75 k-points, bands at 38 k-points) on 4 vCPUs (Intel Xeon), summing to 53 s.", "r²SCAN single point with band energies (112 atoms, 1 k-point, bands at 1 k-point): 37 s on 16 vCPUs (Intel Xeon).", "The learned potential PET-MAD, relaxations of the shaken end members, with the choice of their supercell (112 atoms): 31 s on 4 vCPUs (Intel Xeon).", "HSE06 single point with band energies, 4 runs (8 atoms, bands at 5 k-points): from 23 s to 45 s (both of those: 75 k-points) on 16 vCPUs (Intel Xeon), summing to 2.4 min.", "icet and the learned potential PET-MAD, search for a special quasirandom structure, and its relaxation to start DFT from (112 atoms): 33 s on 4 vCPUs (Intel Xeon).", "r²SCAN+SOC single point with band energies, 2 runs (8 atoms, 14 k-points, bands at 5 k-points): 21 to 24 s each on 4 vCPUs (Intel Xeon).", "HSE06 single point with unfolded bands (112 atoms, 1 k-point, bands at 1 k-point): 31 min on 32 vCPUs (Intel Xeon).", "HSE06 single point with unfolded bands, 2 runs (8 atoms, 14 k-points, bands at 2 k-points): 97 s to 1.9 min each on 16 vCPUs (Intel Xeon).", "r²SCAN single point with unfolded bands, 3 runs (bands at 2 k-points): from 10 s (8 atoms, 14 k-points) to 6.6 min (112 atoms, 1 k-point) on 16 vCPUs (Intel Xeon), summing to 7.3 min.", "Together these used 22 vCPU-hours.", "Its runs, timed or not, include those on its pure end members."]}}